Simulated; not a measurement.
{"formula": "Ca2IrCuN", "space_group": "P4/mmm", "property": "optical response and colour of a metal", "method": {"name": "r²SCAN", "program": "dft", "known_error": "In our tests on 21 metals, its reflectance near 633 nm missed the measured one by 4 percentage points in the median, but by 19 to 28 in copper, TiN and AuAl₂, and in an earlier test by 38 in VN."}, "notes": ["The spectrum is that of independent particles, without local fields or spin–orbit coupling. The free electrons' damping isn't calculated, but taken as 0.1 eV. The transitions between bands are smeared by 0.1 eV, and their lifetimes, which would smooth peaks and dips, are left out.", "A reflectance is a flat surface's at normal incidence, and the colour is that of its mirror reflection in daylight. They and ε are means over polarisations. The film is free-standing and has that mean ε, and the sunlight is AM1.5G. The sphere is far smaller than the wavelength, and a value for a range is a mean over photon energy. The dip is the lowest clear local minimum from 390 to 750 nm, and its place is only rough.", "r²SCAN puts the filled d bands of Cu too high, so any transitions from them begin too low, in a true metal by some tenths of an eV.", "The lowest plasmon is taken as the first energy at which ε₁ rises through zero with an ε₂ under 2, or under 5 if that zero is sharp. The strongest peak of energy loss can lie far higher. Over 8 eV ε₁ often grazes zero, so the plasmon can be many eV wide, and another zero could have counted. Its energy hasn't been tested against measurement."], "structure": {"cell": {"a": 4.977, "c": 3.754}, "sites": [["Ca", "2e", 0, 0.5, 0.5], ["Ir", "1a", 0, 0, 0], ["Cu", "1c", 0.5, 0.5, 0], ["N", "1b", 0, 0, 0.5]], "relaxed_in": "r²SCAN", "starting_structure": "a calculated one from the Alexandria database"}, "values": {"unscreened_plasma_energy_of_free_electrons_eV": 4.77, "least_unscreened_plasma_energy_over_polarisations_eV": 2.96, "polarisation_of_plasmon_and_onset": "along c", "lowest_plasmon_eV": 13.73, "interband_onset_eV": null, "reflectance_percent": {"450 nm": 55, "550 nm": 51, "633 nm": 54, "650 nm": 55}, "permittivity_at_633_nm": {"ε1": -4.8, "ε2": 12}, "dip_in_reflectance": {"wavelength_nm": 550, "reflectance_percent": 51}, "interband_ε2": {"0.5 eV": 16, "0.75 eV": 10, "1 eV": 15, "1.25 eV": 24, "1.5 eV": 17, "2 eV": 12, "3 eV": 7.0, "5 eV": 3.1}, "plasmonic_quality_−ε1/ε2_at_633_nm": 0.39, "colour_CIELAB": {"L*": 77, "a*": 2, "b*": -3, "C*": 3}, "sunlight_absorbed_by_an_opaque_piece_percent": 43, "daylight_through_a_10_nm_film_percent": 37, "width_of_hyperbolic_range_eV": 0.0, "absorption_of_a_small_sphere_in_water_um2_per_um3": {"400 to 700 nm": 23, "700 to 1350 nm": 6.2}, "mean_interband_ε2_from_800_to_2500_nm": 16}, "ground_state": {"method": "r²SCAN", "program": "dft", "energy_above_hull_meV_per_atom": 123, "magnetic_order": "none"}, "notes_on_the_results": {"notes": ["The free electrons' plasma energy is 4.77 eV (3.0 across c and 7.1 along c). The plasmon is given for light polarised along c, where the crystal conducts best. That polarisation's ε₁ first rises through zero at 4.82 eV, but with an ε₂ of 2.8 that is too damped to count as a plasmon. With such a loss a zero counts only if its width is under a fifth of its energy, and this one's width is 1.97 eV. The lowest zero that is sharp, or has little loss, is the plasmon at 13.73 eV.", "Up to 8 eV, the mean ε₂ of the transitions between bands has local peaks of 26 at 1.2 eV and 4.3 at 6.2 eV. For light polarised along c, the ε₂ of the transitions between bands is already over 1 at 0.3 eV, the lowest energy that is looked at, so no onset is given. A clear window, in which it stays under 1 just above the plasmon, is looked for only where the plasmon lies under 5 eV.", "At 633 nm, by axis, ε is 0.68 + 12i across c and −16 + 13i along c. Depending on the polarisation, it reflects 44% across c and 75% along c, a contrast of 31 points.", "Between 0.5 and 5 eV, a small sphere of it in water absorbs with its most prominent peak at 4.40 eV, where its cross-section for each volume is 86 μm² per μm³ and ε is −1.4 + 2.9i for the polarisation that absorbs most. The sphere's plasmon needs ε₁ near −3.5 and a small ε₂.", "From 1.47 eV to 2.59 eV, ε₁ is negative for one polarisation and positive for another, and that is the widest of several such stretches. But to count as hyperbolic it has to be larger in size than ε₂ in both, and no such range is 0.05 eV wide. Within that stretch it comes nearest at 2.28 eV, where ε is 2.1 + 11i across c and −11 + 9.2i along c."]}, "run_times": {"this_property": ["r²SCAN single point with independent-particle optics (5 atoms, 576 k-points, 288-point k-mesh for the optics, 76 bands, k·p interpolation between the k-points): 28 s on 4 vCPUs (AMD EPYC)."]}}